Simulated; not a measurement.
{"formula": "AlTaO4", "space_group": "P2_1/c", "property": "lattice thermal conductivity", "of": {"temperature_K": 600}, "method": {"name": "the phonons' Boltzmann equation with three-phonon, four-phonon and isotope scattering, and wave-like tunnelling between branches, on forces from r²SCAN", "program": "The DFT code, phono3py 4.13 and FourPhonon 1.3, with our own scripts for the force constants", "known_error": "In our test of r²SCAN near 300 K on 7 crystals with such strongly damped phonons, it was typically a factor of 1.4 from the measured value, and mostly too low."}, "notes": ["The crystal is taken as perfectly ordered, and any mixing of its elements on one kind of site, as in a solid solution, would usually lower the conductivity, and greatly if their masses differ widely.", "The conductivity is a mean over directions, for the perfect lattice as it is at 0 K, whether or not that survives to this temperature.", "The force constants were fitted to the forces in 118 randomly displaced supercells, with Born charges found by perturbation theory with r²SCAN.", "The strongest bonds set the cubic forces' share, which says little of a loosely held atom.", "The carriers' medians are weighted by the heat that each mode carries, and that of the free path needn't be the product of the other two. These medians follow whichever modes still carry the heat, so more scattering can raise them.", "Branches are counted from the lowest at each wavevector.", "The phonons' mesh has 729 wavevectors, and a listed mode's share of the heat is that of all its equivalent wavevectors together. The modes nearest Γ also stand for the longer waves that the mesh misses, so their shares, and those of the lowest frequencies, depend on the mesh.", "Tunnelling between branches is in the conductivity, and is left out of the shares of the heat and of the medians.", "Wavevectors q are in the reciprocal axes of the conventional cell.", "The values leave out spin–orbit coupling.", "The remaining notes are on the crystal's structure and ground state.", "The gap in r²SCAN is typically 20 to 30% too narrow, by our tests."], "caution": "Some of these results are doubtful; see the notes after them.", "values": {"conductivity_W_per_m_K": 4.5, "conductivity_by_axis_W_per_m_K": {"a": 3.9, "b": 3.9, "c": 5.3}, "principal_conductivities_W_per_m_K": [3.9, 3.9, 5.6], "isotopically_pure_conductivity_W_per_m_K": 4.5, "conductivity_in_100_nm_grains_W_per_m_K": 3.9, "conductivity_by_axis_within_one_100_nm_grain_W_per_m_K": {"a": 3.4, "b": 3.5, "c": 4.7}, "frequency_below_which_heat_is_carried_in_100_nm_grains_cm-1": {"50%": 99, "90%": 295}, "percent_of_heat_by_the_lowest_three_branches_in_100_nm_grains": 58, "lattice_thermal_diffusivity_mm2_per_s": 1.2, "isochoric_heat_capacity_MJ_per_m3_K": 3.63, "heat_carriers": {"median_free_path_nm": 6.6, "median_speed_km_per_s": 3.4, "median_lifetime_ps": 2.0, "percent_of_heat_capacity_that_carries_half_the_heat": 2.3}, "frequency_below_which_heat_is_carried_cm-1": {"50%": 90, "90%": 275}, "percent_of_heat_by_frequency_cm-1": {"0 to 50": 13, "50 to 100": 43, "100 to 150": 14, "150 to 200": 12, "200 to 250": 6, "250 to 300": 4, "300 to 350": 2, "350 to 400": 1, "400 to 450": 2, "over 450": 4}, "percent_of_heat_by_branch": {"1": 27, "2": 19, "3": 16, "4": 7, "5": 5, "6": 5, "7 to 36": 20}, "modes_that_carry_the_most_heat": [{"branch": 3, "at": "q = (1/9, 0, 0)", "equivalent_wavevectors": 2, "frequency_cm-1": 60, "speed_km_per_s": 7.8, "lifetime_ps": 16, "percent_of_heat": 4.1}, {"branch": 1, "at": "q = (0, 0, 1/9)", "equivalent_wavevectors": 2, "frequency_cm-1": 31, "speed_km_per_s": 4.0, "lifetime_ps": 28, "percent_of_heat": 1.9}, {"branch": 3, "at": "q = (0, 1/9, 0)", "equivalent_wavevectors": 2, "frequency_cm-1": 53, "speed_km_per_s": 6.3, "lifetime_ps": 7.4, "percent_of_heat": 1.5}, {"branch": 3, "at": "q = (0, 0, 1/9)", "equivalent_wavevectors": 2, "frequency_cm-1": 57, "speed_km_per_s": 7.5, "lifetime_ps": 6.4, "percent_of_heat": 1.5}, {"branch": 1, "at": "q = (1/9, 1/9, 0)", "equivalent_wavevectors": 4, "frequency_cm-1": 40, "speed_km_per_s": 3.9, "lifetime_ps": 12, "percent_of_heat": 1.5}, {"branch": 3, "at": "q = (1/9, 0, −1/9)", "equivalent_wavevectors": 2, "frequency_cm-1": 52, "speed_km_per_s": 6.1, "lifetime_ps": 8.2, "percent_of_heat": 1.3}, {"branch": 3, "at": "q = (1/9, 1/9, 0)", "equivalent_wavevectors": 4, "frequency_cm-1": 80, "speed_km_per_s": 6.2, "lifetime_ps": 4.0, "percent_of_heat": 1.2}, {"branch": 1, "at": "q = (1/9, 0, −1/9)", "equivalent_wavevectors": 2, "frequency_cm-1": 34, "speed_km_per_s": 4.1, "lifetime_ps": 16, "percent_of_heat": 1.2}], "heat_capacity_weighted_anharmonic_linewidth_percent_of_frequency": 6.0, "cubic_forces_at_classical_thermal_displacements_percent_of_harmonic": 18, "four_phonon_percent_of_heat_carrying_phonons_scattering": 13, "tunnelling_percent_of_conductivity": 18}, "structure": {"cell": {"a": 5.416, "b": 4.599, "c": 5.479, "beta": 114.49}, "sites": [["Al", "2a", 0, 0, 0], ["Ta", "2d", 0.5, 0, 0.5], ["O", "4e", 0.1497, 0.2009, 0.3477], ["O", "4e", 0.3404, 0.6884, 0.6437]], "relaxed_in": "r²SCAN", "starting_structure": "a calculated one from the Alexandria database"}, "ground_state": {"method": "r²SCAN", "program": "dft", "energy_above_hull_meV_per_atom": 64, "magnetic_order": "none"}, "notes_on_the_results": {"notes": ["The direction of the lowest principal value lies along b.", "The conductivity would be 13% higher without four-phonon scattering, and 1% higher in the relaxation-time approximation.", "Our own correction for the longest sound waves, which phono3py's mesh samples poorly, gives 8% of the conductivity.", "The grains' walls are taken to scatter every phonon. The conductivity in grains includes 0.80 W/(m K) of tunnelling, which was calculated again with the walls' scattering added to the modes' widths. The values by axis within one grain include tunnelling.", "Tunnelling isn't calculated again for the mean values without four-phonon scattering and with one isotope of each element, but is held at 0.80 W/(m K).", "By the fitted force constants, the lowest optical mode at Γ is 80 cm⁻¹, with 85% of its kinetic energy on Ta and 12% on Al; and the lowest mode of the waves that double the cell, at q = (0, 1/2, 1/2), is 51 cm⁻¹, with 97% of its kinetic energy on Ta. A mode can be low because its atoms are heavy, so these shares needn't show which atom is held most loosely.", "At 600 K its phonons are strongly damped. Heat then also shifts their frequencies, which is left out, and can change the value by a third or more.", "A separate calculation of its harmonic spectrum, by frozen waves, found no imaginary mode at its own wavevectors.", "The remaining notes are on the crystal's structure and ground state.", "The crystal lies 64 meV per atom above another structure of this formula, a measured one (COD 9004254) in space group Pbcn."]}, "run_times": {"this_property": ["Drawing of randomly displaced supercells: 2 s on 4 vCPUs (Intel Xeon).", "r²SCAN single point, 62 runs: from 16 s (36 atoms, 9 k-points) to 28 s (48 atoms, 9 k-points) on 4 vCPUs (Intel Xeon), summing to 23 min.", "r²SCAN single point, 60 runs: from 4 s to 21 s (both of those: 60 atoms, 2×2×2 k-mesh) on 16 vCPUs, summing to 8.5 min.", "r²SCAN DFPT permittivity and Born charges with their ground state (12 atoms, 120 k-points, further k-points of its own for the field's response): 11 s on 16 vCPUs (Intel Xeon).", "phono3py and FourPhonon, phonon Boltzmann transport with three-phonon scattering and randomly sampled four-phonon processes, after a fit of force constants to given forces (12 atoms, 729 three-phonon q-points): 6.9 min on 16 vCPUs (AMD EPYC).", "Together these used 5.6 vCPU-hours."]}}